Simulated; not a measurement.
{"formula": "LaYCu2O2Te2", "space_group": "P4mm", "property": "Seebeck coefficient against doping and temperature", "of": {"carriers": "holes"}, "method": {"name": "Boltzmann equation at a constant relaxation time, on HSE06's bands with spin–orbit coupling, as our own script fitted them to its levels and r²SCAN's", "program": "The DFT code and BoltzTraP2 26.3.1", "known_error": "In our only tests with gaps over 1 eV in r²SCAN, on three oxides and TiCoSb, whose gaps reach 2.2 eV, it fell short of all 14 measured coefficients, typically by a third. Our checks add no k-points between the lines that a note describes, so a value can occasionally be off by several times what they show, above all where many bands cross near an edge, as in a supercell."}, "notes": ["Each mass is that of one parabolic band with as many holes and the same conductivity or Seebeck coefficient.", "The values without an axis are for grains of all orientations side by side.", "While one sign of carrier conducts, the coefficient depends on how the relaxation time changes with energy, and not on its length. The second set of values has scattering in proportion to the density of states, which in doped crystals missed measurements by more, nearly always falling short, and sometimes had the wrong sign.", "Doping only moves the Fermi level in the static crystal's bands, which is crude at 10²¹ per cm³. Phonon drag and polarons are left out, and whether the crystal can be so doped or so heated isn't calculated.", "The remaining notes are on the crystal's structure and ground state.", "r²SCAN puts Cu's and Ag's filled d levels too high, so such a compound's gap is typically 0.6 to 1.1 eV too narrow, and can close.", "With spin–orbit coupling a gap in r²SCAN is usually too narrow, so it needn't be nearer the real one than the gap without."], "structure": {"cell": {"a": 4.079, "c": 9.401}, "sites": [["La", "1a", 0, 0, 0], ["Y", "1b", 0.5, 0.5, 0.24], ["Cu", "2c", 0.5, 0, 0.6211], ["O", "2c", 0.5, 0, 0.1323], ["Te", "1a", 0, 0, 0.4416], ["Te", "1b", 0.5, 0.5, 0.7997]], "relaxed_in": "r²SCAN", "starting_structure": "a calculated one from the Open Quantum Materials Database"}, "values": {"net_doping_per_cm3": [1e+18, 1e+19, 1e+20, 1e+21], "seebeck_coefficient_microvolt_per_K": {"300 K": [416, 228, 99, 42], "600 K": [546, 352, 186, 80], "900 K": [630, 434, 251, 112]}, "seebeck_coefficient_with_scattering_by_density_of_states_microvolt_per_K": {"300 K": [349, 160, 31, 13], "600 K": [450, 255, 90, 30], "900 K": [521, 325, 146, 52]}, "seebeck_coefficient_by_axis_microvolt_per_K": {"a": {"300 K": [418, 230, 101, 43], "600 K": [549, 354, 187, 82], "900 K": [633, 436, 253, 114]}, "c": {"300 K": [403, 213, 77, 11], "600 K": [516, 321, 154, 27], "900 K": [584, 388, 203, 45]}}, "conductivity_over_relaxation_time_1e18_per_ohm_m_s": {"300 K": [0.061, 0.59, 4.8, 34], "600 K": [0.049, 0.48, 4.4, 33], "900 K": [0.042, 0.42, 4.0, 32]}, "conductivity_over_relaxation_time_by_axis_1e18_per_ohm_m_s": {"a": {"300 K": [0.085, 0.82, 6.7, 49], "600 K": [0.069, 0.68, 6.2, 48], "900 K": [0.06, 0.59, 5.6, 47]}, "c": {"300 K": [0.014, 0.13, 0.89, 4.0], "600 K": [0.0096, 0.093, 0.74, 3.5], "900 K": [0.0069, 0.068, 0.59, 3.0]}}, "undoped_seebeck_coefficient_microvolt_per_K": {"900 K": 241}, "undoped_seebeck_coefficient_with_scattering_by_density_of_states_microvolt_per_K": {"900 K": 472}, "undoped_seebeck_coefficient_by_axis_microvolt_per_K": {"a": {"900 K": 592}, "c": {"900 K": -886}}, "undoped_conductivity_over_relaxation_time_1e18_per_ohm_m_s": {"900 K": 9.2e-05}, "undoped_conductivity_over_relaxation_time_by_axis_1e18_per_ohm_m_s": {"a": {"900 K": 0.00011}, "c": {"900 K": 6.6e-05}}, "undoped_carriers_of_each_sign_per_cm3": {"900 K": 1300000000000000.0}, "fermi_level_below_the_valence_band_top_eV": {"300 K": [-0.06, 0.01, 0.11, 0.34], "600 K": [-0.19, -0.07, 0.08, 0.33], "900 K": [-0.35, -0.17, 0.03, 0.3]}, "conductivity_mass_in_electron_masses": {"300 K": [0.46, 0.48, 0.59, 0.83], "600 K": [0.57, 0.58, 0.65, 0.85], "900 K": [0.67, 0.67, 0.71, 0.88]}, "seebeck_mass_in_electron_masses": {"300 K": [0.55, 0.57, 0.77, 1.4], "600 K": [0.75, 0.77, 0.91, 1.4], "900 K": [0.96, 0.97, 1.1, 1.4]}, "highest_power_factor_over_relaxation_time_1e10_W_per_m_K2_s": {"300 K": 6.1, "600 K": 22, "900 K": 41}, "doping_at_that_power_factor_per_cm3": {"300 K": 6e+20, "600 K": 8e+20, "900 K": 9e+20}, "seebeck_coefficient_at_that_power_factor_microvolt_per_K": {"300 K": 54, "600 K": 87, "900 K": 116}, "with_a_coefficient_of_at_least_100_microvolt_per_K": {"highest_power_factor_over_relaxation_time_1e10_W_per_m_K2_s": {"300 K": 4.7, "600 K": 21}, "doping_at_that_power_factor_per_cm3": {"300 K": 1e+20, "600 K": 6e+20}, "seebeck_coefficient_at_that_power_factor_microvolt_per_K": {"300 K": 100, "600 K": 101}}, "gap_of_these_bands_eV": 1.79}, "ground_state": {"method": "r²SCAN", "program": "dft", "energy_above_hull_meV_per_atom": 38, "magnetic_order": "none"}, "notes_on_the_results": {"notes": ["The bands are r²SCAN's, corrected by a fit to HSE06's own levels at 52 k-points. Near the edges the fit misses a point that is left out of it by about 10 meV, on average.", "The bands have a gap of 1.79 eV, against a gap of 1.31 eV in r²SCAN with spin–orbit coupling. HSE06 places f bands only roughly, so these results would be unreliable if the narrow f bands of La lay near a band edge, which this calculation doesn't tell.", "Within 0.3 eV of their top, the valence bands have maxima at Γ (one valley).", "The sums count the calculated bands' states within 1.2 eV of the band edges, with BoltzTraP2's limit on the Fermi function's argument (fd._FD_XMAX) set to 60. For the second set, our script finds the mean squared velocity at each energy in bins of 0.005 meV, on up to eight randomly shifted k-meshes.", "BoltzTraP2 interpolated the bands from 757 k-points that symmetry leaves distinct, and misses further points near the edges by about 1 meV. The crystal's lattice planes lie up to 9.4 Å apart, so each k-point near a band edge was put on a line of 16 across the zone, at right angles to those planes. As a check, the sums were repeated with lines of half as many, and with a Fourier series that is smoother from one line to the next, each time with other random shifts. That changes the given tables of Seebeck coefficients and conductivities by 1% or less, with a coefficient's size taken as at least 86 μV/K and at most 500.", "The undoped values hang on the gap, and the coefficient above all on the assumption that electrons and holes have the same relaxation time. At 900 K they hold only for a perfect crystal, since a real one's defects can outnumber so few carriers. At 300 and 600 K so few carriers cross the gap that they aren't given.", "The highest power factor is sought among the dopings of 10¹⁷ to 10²¹ per cm³ that give the coefficient the carriers' own sign, and leave the Fermi level within 0.5 eV of the gap. At 300 and 600 K its coefficient is under 100 μV/K in size, so the carriers' own conduction of heat would leave a poor thermoelectric."]}, "run_times": {"this_property": ["r²SCAN+SOC single point with band energies, 5 runs (8 atoms, 64 k-points): from 12 s (bands at 23 k-points) to 40 s (bands at 107 k-points) on 16 vCPUs (Intel Xeon), summing to 2.2 min.", "r²SCAN+SOC single point with band energies (8 atoms, 64 k-points, bands at 10 k-points): 41 s on 4 vCPUs (Intel Xeon).", "Gaussian-process model of a hybrid's correction to the bands, 4 runs: 1 to 2 s each on 4 vCPUs (AMD EPYC), summing to 7 s.", "HSE06+SOC single point with band energies, 3 runs (8 atoms, 32 k-points, light settings): from 54 s to 1.9 min (both of those: bands at 12 k-points) on 16 vCPUs, summing to 4.1 min.", "r²SCAN+SOC single point with band energies, 5 runs (8 atoms, 64 k-points): from 90 s (bands at 112 k-points) to 1.9 min (bands at 113 k-points) on 16 vCPUs (Intel Xeon), summing to 8.6 min.", "BoltzTraP2, band interpolation and Boltzmann transport, 3 runs (8 atoms, 14 bands): from 21 s (404 irreducible k-points) to 33 s (757 irreducible k-points) on 4 vCPUs (AMD EPYC), summing to 85 s.", "BoltzTraP2, band interpolation and search for valleys (8 atoms, 14 bands, 201 irreducible k-points): 4 s on 4 vCPUs (AMD EPYC).", "Together these used 4.1 vCPU-hours."]}}